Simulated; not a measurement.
{"property": "capture of carriers at a defect's level", "host": "Hf₀.₅Zr₀.₅O₂ in hafnia's polar orthorhombic form, with Hf and Zr in alternate (001) planes", "formula": "HfZrO4", "space_group": "Pc", "defect": "a vacancy of O next to a vacancy of O", "symbol": "v_O–v_O", "level": "(+3/+2)", "lies_on": "site 2 of O's 4 kinds (2 Hf and 1 Zr at a mean 2.11 Å in the crystal) and site 4 of O's 4 kinds (2 Hf and 2 Zr at a mean 2.19 Å in the crystal)", "series": ["Capture at the levels of v_O–v_O in Hf₀.₅Zr₀.₅O₂ in hafnia's polar orthorhombic form, with Hf and Zr in alternate (001) planes", "Capture at the (+3/+2) level of v_O in Hf₀.₅Zr₀.₅O₂ in hafnia's polar orthorhombic form, with Hf and Zr in alternate (001) planes, alone and with a neighbouring defect"], "method": "Every value is calculated by DFT, and not measured, in our plane-wave PAW DFT code. Each is under its method's name: the screened hybrid HSE06; DD-r²SCAN, which is r²SCAN with a share of 1/ε∞ = 0.205 of unscreened exact exchange; the middle-range hybrid HISS; or plain r²SCAN, whose gap is too narrow. The cell has 144 sites, on r²SCAN's lattice, with one mean-value k-point and smooth cutoffs centred on 510 eV (HSE06 and HISS) and 540 eV (DD-r²SCAN and r²SCAN). Each charge's start came from a search of many sites, shapes and spins in r²SCAN and HSE06, on an earlier build. HSE06 relaxed those starts. To find two states that a downhill path joins, one charge's structure is then given the other charge and relaxed. Each method relaxed both states at those spins, and followed each along the line through the minima, with closed shells kept unpolarised. Lower electronic states were searched for at both minima's structures, and not at the other points. The points take a looser SCF tolerance than the default, which moved a test's energy by under 0.2 meV. Where the carrier leaves its orbital on the defect, the difference of the two curves is extended as a straight line. Levels have Kumagai and Oba's correction (Phys. Rev. B 89, 195205), and count from that method's own band edges. The ions beyond the cell are added, as a second vibration that a point charge displaces, to the relaxation energies, Huang–Rhys factors, light, barriers and cross-sections. Cross-sections follow Alkauskas, Yan and Van de Walle (Phys. Rev. B 90, 075202), on each method's anharmonic curves. All take HSE06's electron–phonon coupling with the bands within 26 meV of the edge, uncorrected for the cell's charge, and a point charge's Sommerfeld factor at HSE06's harmonic mean mass. That analysis is by our own code. There is no spin–orbit coupling, dispersion term, vibrational entropy or narrowing of the gap by vibrations.", "lab_check": {"result": "This kind missed most of the marks that were set before it was compared with measurements. Only its levels passed. The figures are HSE06's, mostly for Si, Ge and GaN, and no gate oxide or silicon nitride was checked.", "levels": "Passed in HSE06 and DD-r²SCAN, and missed in the other two. 55 of 57 were found, and missed by 0.13 eV on average (10% of the gap), and by up to 0.67. DD-r²SCAN's missed by 0.13, HISS's by 0.18 and r²SCAN's by 0.28. Differences within a host missed by 0.14 eV, which is 90% of their mean size, though those over 0.2 eV had the right sign in 93% of pairs. The only three in oxides (Ga₂O₃ and ZnO) were all about 0.4 eV too shallow (34 to 71% of their depth). HSE06's gaps of GaN and AlN are 8% too narrow, and the other hybrids' 5 to 16% too wide. Oxides' gaps may be further off.", "relaxation_energies": "Missed. 20 were too large by 0.17 eV on average (53% of the measured mean), as an offset and not a factor, and the other hybrids' were larger still. In GaN about 0.07 eV of that comes from how the measured ones are defined. Changes within a host were good to 28%, and those over 0.1 eV had the right sign in 96% of pairs. Ten phonon energies were 37% too low, largely as they leave out the ions beyond the cell.", "light": "Missed. All 16 energies were too low, by 0.45 eV on average (17%; DD-r²SCAN's missed by 12% and HISS's by 11%) and by up to 1.3 in ZnO, though changes over 0.2 eV within a host all had the right sign. Ten widths in GaN were within 11% on average, but their order was unreliable.", "cross_sections": "Missed badly. 30 of 44 got a value. The 16 that release under three times their relaxation energy were off by a median factor of 10, and by up to 10⁵. The other 14 were off by a median factor of about 6,000, and by up to 10¹⁰ or more, nearly all too low, as were all 7 at attractive centres.", "barriers": "Missed. The cross-sections' own had a value for only 11, which missed by 0.02 eV on average, or as much as their size. Of the 16 classical barriers on the curves, 8 were under 0.1 eV, and the rest were 0.12 to 2.3 eV. So a high barrier or a small cross-section here doesn't show that the real capture is slow."}, "known_error": "A random sample, of 69 levels of 25 defects, was repeated in HSE06 in a cell about twice as large, at one k-point. In gaps over 2 eV the levels moved by 0.3% of the gap on average, the relaxation energies by 1.5% of their mean and the barriers by 5% of theirs. In narrower gaps those were 1.3%, 7% and 27%, the last mostly in a few cases. Cross-sections typically moved under twofold, but at worst by over 10⁵ (in Ge). By the later, fuller set of those repeats, about one in nine distances between the minima, and one in seven Huang–Rhys factors, moved by 10% or more. Searching 26 crossings in all coordinates changed their barriers by about 20% of their mean, and lowered 5 by over 0.1 eV. In a small cell, VASP's HSE06 repeated 172 sums of the two relaxation energies to 0.3% of their mean in the wider gaps, and to 0.5% in the narrower. In one more it ended in another electronic state, and was 55% higher. A barrier that rests on an extended curve is rough. Searching 61 defects again, with three times the random moves, found a lower state at 7 of their 183 stable charges (4%).", "definitions": "Q is the mass-weighted distance along the straight line from the higher charge's minimum (x = 0) to the lower's (x = 1). A charge's relaxation energy is its energy at the other's structure above its own minimum. Its phonon energy is from the cell's curvature along Q about that minimum, and its Huang–Rhys factor counts the phonons in its relaxation. A barrier on the curves is the least classical energy at which the two states meet, with the carrier at its band's edge. Tunnelling or a crossing off the line can make a real activation energy far lower, and a repulsive centre's field adds to it. Marcus's is (released − λ)²/4λ, for the mean relaxation energy λ, where the two are within twofold. A capture is inverted if it releases more than the final charge's relaxation energy. Light's energies are vertical ones, between the level and that band's edge. They're given where they lie in the gap and both charges keep the carrier on the defect, and don't show that it glows. A width is at half height, for a Gaussian. It takes one vibration along the line for all those in the cell, and so is narrower than they would give wherever soft and stiff ones both take part. A cross-section is for direct capture by many phonons alone, into one final structure, and is the coefficient over √(3kT/m), with the density-of-states mass. It leaves out capture through excited or hydrogen-like states, other vibrations, Auger capture and light, so a real one can be far larger. The carrier is taken to be in its band, though many oxides trap holes by themselves. A host's atom between the sites, with an empty site beside it, has sometimes just swung aside by about 1 Å, with its bonds whole. A small v is a vacancy.", "notes_with_values_in_HSE06_unless_they_name_another_method": ["In this host HSE06 traps a hole with no defect, about 0.35 eV from its band's edge. So a defect binds one only by as much as its level is deeper than that.", "Some of these results are doubtful; see the notes after them."], "band_gap_eV": {"HSE06": 5.62, "DD-r²SCAN": 6.33, "HISS": 6.49, "r²SCAN": 4.47}, "level_above_valence_band_eV": {"HSE06": 3.55, "DD-r²SCAN": 3.98, "HISS": 4.19, "r²SCAN": 2.8}, "distance_between_the_minima_u½Å": {"HSE06": 2.71, "DD-r²SCAN": 2.69, "HISS": 2.7, "r²SCAN": 2.65}, "longest_move_of_an_atom_Å": {"HSE06": 0.11, "DD-r²SCAN": 0.11, "HISS": 0.11, "r²SCAN": 0.11}, "part_of_each_relaxation_energy_from_ions_beyond_the_cell_eV": 0.29, "states": [{"charge": 3, "net_spin_μB": 1, "structure_in_HSE06": "A 3-fold site of O is empty. A 4-fold site of O is empty. The two empty sites are 3.36 Å apart. Of the host's other atoms, these have drawn together: Hf–O from 3.28 to 2.74 Å.", "relaxation_energy_eV": {"HSE06": 1.0, "DD-r²SCAN": 1.02, "HISS": 1.07, "r²SCAN": 0.93}, "phonon_energy_meV": {"HSE06": 28, "DD-r²SCAN": 29, "HISS": 30, "r²SCAN": 27}, "Huang_Rhys_factor": {"HSE06": 29.0, "DD-r²SCAN": 29.0, "HISS": 30.0, "r²SCAN": 27.0}}, {"charge": 2, "net_spin_μB": 0, "structure_in_HSE06": "A 3-fold site of O is empty. A 4-fold site of O is empty. The two empty sites are 3.36 Å apart. Of the host's other atoms, these have drawn together: Hf–O from 3.28 to 2.75 Å.", "relaxation_energy_eV": {"HSE06": 0.97, "DD-r²SCAN": 0.99, "HISS": 1.04, "r²SCAN": 0.89}, "phonon_energy_meV": {"HSE06": 29, "DD-r²SCAN": 29, "HISS": 30, "r²SCAN": 28}, "Huang_Rhys_factor": {"HSE06": 27.0, "DD-r²SCAN": 27.0, "HISS": 28.0, "r²SCAN": 25.0}}], "electron_capture": {"reaction": "v_O–v_O(+3) + e⁻ → v_O–v_O(+2)", "centre": "attractive", "energy_released_eV": {"HSE06": 2.07, "DD-r²SCAN": 2.35, "HISS": 2.3, "r²SCAN": 1.66}, "barrier_rests_on_an_extended_curve_in": "HSE06, DD-r²SCAN and HISS", "Marcus's_barrier_eV": {"HSE06": 0.3, "DD-r²SCAN": 0.45, "HISS": 0.37, "r²SCAN": 0.16}, "emitted_light_eV": {"HSE06": 1.1, "DD-r²SCAN": 1.36, "HISS": 1.26, "r²SCAN": 0.77}, "its_width_at_0_K_eV": {"HSE06": 0.48, "DD-r²SCAN": 0.48, "HISS": 0.5, "r²SCAN": 0.46}, "absorbed_light_that_frees_the_carrier_eV": {"HSE06": 3.07, "DD-r²SCAN": 3.37, "HISS": 3.37, "r²SCAN": 2.59}, "doubts_on_the_cross_section": "An attractive centre often captures much faster through its hydrogen-like states.", "direct_multiphonon_cross_section_at_300_K_cm²": {"HSE06": 3.5e-17, "DD-r²SCAN": 8.9e-19, "HISS": 6.6e-18, "r²SCAN": 1.2e-15}, "its_range_among_the_hybrids_in_decades": 1.6, "in_HSE06": {"coupling_eV_per_u½Å": 0.013, "coupling_taken_at": "v_O–v_O(+2)", "Sommerfeld_factor_at_300_K": 28.0, "coefficient_at_300_K_cm³_per_s": 3e-10, "cross_section_cm²": {"150 K": 1.5e-17, "450 K": 9.8e-17}, "its_activation_energy_near_300_K_eV": 0.06}}, "hole_capture": {"reaction": "v_O–v_O(+2) + h⁺ → v_O–v_O(+3)", "centre": "repulsive", "energy_released_eV": {"HSE06": 3.55, "DD-r²SCAN": 3.98, "HISS": 4.19, "r²SCAN": 2.8}, "Marcus's_barrier_eV": {"HSE06": 1.66, "DD-r²SCAN": 2.2, "HISS": 2.33, "r²SCAN": 0.99}, "emitted_light_eV": {"HSE06": 2.55, "DD-r²SCAN": 2.96, "HISS": 3.12, "r²SCAN": 1.88}, "its_width_at_0_K_eV": {"HSE06": 0.49, "DD-r²SCAN": 0.5, "HISS": 0.51, "r²SCAN": 0.48}, "absorbed_light_that_frees_the_carrier_eV": {"HSE06": 4.52, "DD-r²SCAN": 4.97, "HISS": 5.24, "r²SCAN": 3.69}, "doubts_on_the_cross_section": "In HSE06 the capture releases over three times its relaxation energy, where one vibration gives far too little, and other routes usually take over.", "direct_multiphonon_cross_section_at_300_K_cm²": {"HSE06": "under 1e-24", "DD-r²SCAN": "under 1e-24", "HISS": "under 1e-24", "r²SCAN": "under 1e-24"}, "in_HSE06": {"coupling_eV_per_u½Å": 0.011, "coupling_taken_at": "v_O–v_O(+3)", "Sommerfeld_factor_at_300_K": 0.00048}}, "agreement_between_methods": {"the_level_lies": {"in the gap's upper half": "HSE06, DD-r²SCAN, HISS and r²SCAN"}, "the_lower_barrier_on_the_curves_is": {"the electron's": "HSE06, DD-r²SCAN, HISS and r²SCAN"}, "the_electron's_capture_is": {"inverted": "HSE06, DD-r²SCAN, HISS and r²SCAN"}, "the_hole's_capture_is": {"inverted": "HSE06, DD-r²SCAN, HISS and r²SCAN"}, "range_of_λ_among_the_hybrids_as_percent_of_its_mean": 7}, "atoms_in_HSE06": {"orbital_that_takes_the_carrier": "By Löwdin's projections at x = 0.5 and one k-point, which can make like atoms differ, it has 30% on Zr1 (mostly d), 21% on Hf1 (mostly d), 15% on Hf2 (mostly d) and 12% on Zr2 (mostly d), and 2% on the half of the atoms that is furthest from the defect.", "bonds_and_near_distances_that_change_most_Å_from_+3_to_+2": ["Zr1–Zr2 3.751 → 3.579", "Zr1–Hf1 3.422 → 3.260", "Zr1–O12 2.976 → 3.137", "Hf2–Hf1 3.552 → 3.398", "O5–Zr4 2.516 → 2.422", "O4–Hf1 2.051 → 2.143", "O9–Zr2 2.959 → 3.047", "Zr1–O10 2.086 → 2.159", "O11–Zr2 2.053 → 2.120"], "shortest_distances_between_a_vacancy's_neighbours_Å": ["Zr–Hf 3.42 → 3.26 (3.48 in the perfect crystal)", "Hf–Hf 3.55 → 3.40 (3.53 in the perfect crystal)", "Zr–Hf 3.57 → 3.42 (3.42 in the perfect crystal)", "Hf–Zr 3.64 → 3.49 (3.48 in the perfect crystal)", "Zr–Zr 3.75 → 3.58 (3.54 in the perfect crystal)", "Zr–Hf 3.80 → 3.80 (3.43 in the perfect crystal)"], "columns": "atom | place at x = 0, in Å from the defect's middle | move to x = 1, in Å | moments at x = 0 and 1, in μB | Bader charges likewise", "nearest_atoms": ["Hf1 | 1.22 -0.48 -0.11 | -0.06 -0.05 0.04 | 0.22 0.00 | 2.52 2.33", "O1 | -0.43 3.36 -1.51 | -0.01 0.01 -0.01 | 0.00 0.00 | -1.40 -1.41", "Hf2 | -1.51 -2.75 -0.27 | 0.05 0.05 0.03 | 0.13 0.00 | 2.71 2.62", "O2 | -0.41 -1.18 -1.29 | 0.00 0.01 -0.07 | 0.02 0.00 | -1.43 -1.42", "O3 | -0.71 1.04 1.10 | -0.01 0.05 0.01 | 0.01 0.00 | -1.42 -1.42", "Zr1 | 0.89 -2.82 2.37 | -0.06 0.07 -0.07 | 0.30 0.00 | 2.46 2.20", "Hf3 | -1.69 2.40 -0.18 | 0.00 0.01 0.00 | 0.00 0.00 | 2.76 2.75", "Zr2 | -1.83 -0.24 2.34 | 0.05 -0.07 -0.07 | 0.08 0.00 | 2.71 2.63", "Zr3 | 0.90 2.44 -2.97 | -0.01 0.00 -0.01 | 0.00 0.00 | 2.71 2.71", "O5 | -2.67 -1.56 0.99 | -0.08 -0.05 0.00 | 0.01 0.00 | -1.39 -1.39", "O6 | -0.45 -1.38 3.42 | 0.00 0.01 0.07 | 0.03 0.00 | -1.41 -1.41", "O7 | -0.93 -3.63 1.53 | -0.03 -0.05 0.01 | 0.03 0.00 | -1.39 -1.38", "O8 | 2.37 -1.74 1.03 | 0.02 0.00 0.01 | 0.03 0.00 | -1.39 -1.37", "O9 | 0.14 1.26 3.95 | 0.03 0.02 0.03 | 0.00 0.00 | -1.38 -1.38", "O10 | 0.21 -3.75 4.11 | -0.01 0.00 -0.01 | 0.01 0.00 | -1.37 -1.38", "O11 | -2.45 0.72 4.05 | 0.04 -0.02 -0.02 | 0.00 0.00 | -1.37 -1.38", "Zr4 | -4.46 -2.74 2.31 | 0.00 0.01 -0.01 | 0.00 0.00 | 2.75 2.75", "O12 | 2.83 -4.35 4.03 | 0.02 -0.03 0.03 | 0.00 0.00 | -1.38 -1.38"]}, "curves_in_HSE06": {"columns": "x | Q in u½Å | the cell's energy in eV above its own minimum, of v_O–v_O(+3) | of v_O–v_O(+2). Brackets mark a point that the curve leaves out, as one charge's electrons are changing their state there or before it, and a dash one that wasn't obtained.", "points": ["-2.05 | -5.56 | (2.195) | –", "-1.45 | -3.92 | 1.377 | (3.119)", "-0.94 | -2.54 | 0.593 | (2.226)", "-0.45 | -1.21 | 0.137 | 1.368", "0.00 | 0.00 | 0.000 | 0.686", "0.25 | 0.68 | 0.044 | 0.394", "0.50 | 1.35 | 0.176 | 0.178", "0.75 | 2.03 | 0.399 | 0.045", "1.00 | 2.71 | 0.714 | 0.000", "1.44 | 3.90 | 1.496 | 0.147", "1.89 | 5.11 | 2.589 | 0.609", "2.33 | 6.32 | 3.994 | 1.408", "2.80 | 7.57 | 5.767 | 2.609"]}, "host_crystal": {"primitive_cell_Å": ["0.0000 5.0511 0.0000", "-0.0077 0.0000 5.0781", "5.2654 0.0000 -0.0080"], "supercell_matrix": [[-2, 1, -1], [1, -2, -1], [-1, -2, 1]], "nearest_image_Å": 12.5, "means_over_directions_in_r²SCAN": {"optical_permittivity": 4.88, "static_permittivity": 23.6, "mean_longitudinal_optical_phonon_meV": 83}, "masses_of_one_band_and_valley_in_HSE06": {"electron": {"density_of_states": 1.8, "harmonic_mean": 1.8}, "hole": {"density_of_states": 2.5, "harmonic_mean": 1.7}}}, "notes_on_the_results": {"notes_with_values_in_HSE06_unless_they_name_another_method": ["This v_O–v_O(+3) lies 0.05 eV above the lowest that was found at that charge, which lies on site 1 of O's 4 kinds (1 Hf and 2 Zr at a mean 2.11 Å in the crystal) and site 2 of O's 4 kinds (2 Hf and 1 Zr at a mean 2.11 Å in the crystal). The level between the two charges' lowest states, which needs a change of site, is at 3.59 eV from the valence band's edge.", "v_O–v_O(+3) is never the lowest charge (a negative U), by at least 0.09 eV: +4 and +2 are equal at 3.69 eV from the valence band's edge, though their lowest states and its own aren't all on one kind of site.", "In the search for starts this pair at +3 lay above its separated parts at every Fermi level, so there it isn't bound, and would last only while they can't move.", "When the lowest v_O–v_O(+3) was given an electron, it relaxed to a state 0.38 eV above the lowest v_O–v_O(+2), which lies on site 2 of O's 4 kinds (2 Hf and 1 Zr at a mean 2.11 Å in the crystal) and site 4 of O's 4 kinds (2 Hf and 2 Zr at a mean 2.19 Å in the crystal)."]}, "run_times": ["HSE06 relaxation and search for lower electronic states in our DFT code, 4 runs (142 atoms): 27 to 37 s each on one H100.", "HSE06 in our DFT code: both charges' relaxations, the points of both curves, and the searches for lower electronic states (142 atoms): 201 s on one H100.", "HSE06 relaxation of the perfect supercell, and band edges in the primitive cell, in our DFT code (144 atoms): 24 s on one H200.", "HSE06 electron–phonon couplings with the band edges in our DFT code (142 atoms): 143 s on one H100.", "DD-r²SCAN in our DFT code: both charges' relaxations, the points of both curves, and the searches for lower electronic states (142 atoms): 252 s on one H100.", "DD-r²SCAN relaxation of the perfect supercell, and band edges in the primitive cell, in our DFT code (144 atoms): 24 s on one H200.", "HISS in our DFT code: both charges' relaxations, the points of both curves, and the searches for lower electronic states (142 atoms): 389 s on one H100.", "HISS relaxation of the perfect supercell, and band edges in the primitive cell, in our DFT code (144 atoms): 34 s on one H200.", "r²SCAN in our DFT code: both charges' relaxations, the points of both curves, and the searches for lower electronic states (142 atoms): 1,121 s on 32 vCPUs (AMD EPYC 9755).", "r²SCAN relaxation of the perfect supercell, and band edges in the primitive cell, in our DFT code (144 atoms): 17 s on 32 vCPUs (AMD EPYC)."]}